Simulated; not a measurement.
{"material": "monolayer BiOI on Ir(110)", "family": "contacts to monolayer semiconductors", "design": {"channel": "BiOI", "contact": "Ir", "face": "(110)"}, "system": "monolayer BiOI on Ir(110)", "channel": "BiOI", "contact": "Ir", "contact_structure": "fcc", "contact_face": "(110)", "method": "One unstrained sheet on a slab of the contact, relaxed in r²SCAN+rVV10 by our DFT code, with 0.1 eV of Gaussian smearing, from a structure that the learned potential PET-MAD had chosen and relaxed. The Fermi level and the electrostatic potential are from r²SCAN+rVV10 single points in our DFT code. The work of separation is from r²SCAN+rVV10 single points on the whole and its two parts, in our DFT code. The free sheet's HSE06 band edges, from our DFT code, with spin–orbit shifts from HSE06 runs with and without the coupling in our DFT code, are placed by the electrostatic potential at the sheet's innermost atoms. The values are the cells' weighted mean. The sheet can shift the work function even of this contact's underside, so that is taken from a single point on each bare slab, with the contact's atoms left in place, in r²SCAN+rVV10 in our DFT code. The change in the vacuum level is counted from that bare underside too, so it includes any change that the sheet makes by moving the contact's top atoms. The check against measurements used spin–orbit shifts from r²SCAN+rVV10 in VASP, and wasn't repeated with the shifts that are used here.", "check_against_measurements": {"summary": "Against published spectra of 18 monolayers on clean conductors (such as those of Bruix et al.), hole barriers were 0.20 eV off (root mean square, and 0.64 at worst), and the change from one channel to another 0.13 eV off, while three monolayer transistors' electron barriers (Xing et al. and Liu et al.) were 0.16 to 0.63 eV under the calculated ones. The change from one contact to another is much less sure: in those spectra it was 0.23 eV off, no better than predicting no change (0.20), and in devices, mostly of thicker flakes that were calculated as one sheet, it was 0.34 eV off against 0.42, a gain that rests on one laboratory's series, with only 5 of 14 large calculated changes measured at half their size or more. One more measured contact gave no result, as its relaxation didn't settle. A later comparison, with one spectrum each of MoSSe, WSSe, PtTe₂, phosphorene, arsenene and PbI₂ (such as that of Sakano et al.), was worse: their hole barriers were 0.38 eV off (0.73 for phosphorene), and a change of channel 0.41 eV, against 0.73 for predicting none. Beyond those, only the dichalcogenides of Mo and W, PtSe₂, InSe and GaSe were compared. The other properties, the metallic compounds and most of the other contacts weren't.", "properties": {"electron barrier": {"bar": "missed, with an error of 0.23 eV in a change of contact in spectra, against 0.20 for predicting no change, though it met the bar in devices and, over all the spectra, for a change of channel", "least_change_taken_as_resolved": "0.45 eV"}, "hole barrier": {"bar": "missed, with an error of 0.23 eV in a change of contact in spectra, against 0.20 for predicting no change, though it met the bar in devices and, over all the spectra, for a change of channel", "least_change_taken_as_resolved": "0.45 eV"}}, "failed": {"a barrier's change between two contacts, against spectra": "an error in a change of 0.23 eV, against a bar of 0.40 and 0.20 for predicting no change, though it beat that against devices"}}, "limits": "This is an ideal, clean and static contact to an undoped sheet, unlike a metal that is evaporated straight onto one. The free sheet's edges are moved rigidly, which leaves out the contact's screening of the gap and the mixing of their states. Barriers read from transistors can be far lower. Only pure Fe, Co and Ni have spin, and no charge density wave is looked for, though a contact's free top layer can relax into one. A thin slab's work function and the change in its vacuum level swing with its thickness, and the sheet can settle differently on each slab. Here the two slabs' changes are 0.04 eV apart (0.8% of the work function).", "caution": "Some of these results are doubtful; see the notes after them.", "definitions": "The electron barrier is the sheet's conduction edge less the Fermi level, and the hole barrier the Fermi level less its valence edge. The spacing is between the two facing planes of atoms. The work of separation parts the two without letting either relax.", "free_sheet": {"structure": "matlockite type", "lattice_A": [3.984, 3.984], "ionisation_energy_eV": 6.767, "electron_affinity_eV": 4.824}, "values": {"electron_barrier_eV": -0.545, "hole_barrier_eV": 2.488, "work_function_of_slab_underside_eV": 5.101, "vacuum_level_change_on_adding_sheet_eV": -0.787, "rigid_work_of_separation_J_per_m2": 0.985, "spacing_between_outer_planes_A": 2.546}, "cells": [{"contact_thickness": "6 planes", "contact_strains": [0.0394, -0.02], "area_A2": 31.75, "weight": 0.5, "values": {"electron_barrier_eV": -0.593, "hole_barrier_eV": 2.536, "work_function_of_slab_underside_eV": 5.073, "vacuum_level_change_on_adding_sheet_eV": -0.807, "rigid_work_of_separation_J_per_m2": 1.032, "spacing_between_outer_planes_A": 2.546}, "largest_force_eV_per_A": 0.017, "structure_from_learned_potential": {"cell_A": [[3.984, 0.0, 0.0], [0.0, 7.969, 0.0], [0.0, 0.0, 29.403]], "symbols": ["Bi", "I", "Bi", "O", "O", "I", "Bi", "I", "Bi", "O", "O", "I", "Ir", "Ir", "Ir", "Ir", "Ir", "Ir", "Ir", "Ir", "Ir", "Ir", "Ir", "Ir", "Ir", "Ir", "Ir", "Ir", "Ir", "Ir"], "positions_A": [[3.967, 5.324, 20.54], [5.96, 7.307, 22.403], [5.958, 7.316, 18.107], [3.969, 7.317, 19.287], [5.961, 5.32, 19.282], [3.971, 5.316, 16.195], [3.968, 9.308, 20.539], [5.96, 11.297, 22.403], [5.958, 11.295, 18.108], [3.968, 11.292, 19.289], [5.961, 9.303, 19.288], [3.974, 9.303, 16.0], [-0.0, 0.013, 13.46], [0.0, 2.649, 13.459], [0.0, 5.316, 13.482], [1.992, 6.638, 12.265], [1.992, 1.328, 12.255], [1.993, 3.987, 12.264], [0.0, 5.313, 10.911], [0.0, 0.0, 10.911], [0.0, 2.656, 10.911], [1.992, 3.984, 9.549], [1.992, 6.641, 9.549], [1.992, 1.328, 9.549], [3.984, 2.656, 8.153], [3.984, 5.313, 8.153], [3.984, 0.0, 8.153], [1.992, 1.328, 7.0], [1.992, 3.984, 7.0], [1.992, 6.641, 7.0]]}, "structure_after_dft": {"cell_A": [[3.984, 0.0, 0.0], [0.0, 7.969, 0.0], [0.0, 0.0, 29.403]], "symbols": ["Bi", "I", "Bi", "O", "O", "I", "Bi", "I", "Bi", "O", "O", "I", "Ir", "Ir", "Ir", "Ir", "Ir", "Ir", "Ir", "Ir", "Ir", "Ir", "Ir", "Ir", "Ir", "Ir", "Ir", "Ir", "Ir", "Ir"], "positions_A": [[3.97, 5.318, 20.408], [5.962, 7.305, 22.255], [5.962, 7.319, 17.971], [3.97, 7.316, 19.179], [5.963, 5.319, 19.159], [3.971, 5.316, 16.164], [3.97, 9.303, 20.42], [5.962, 11.302, 22.255], [5.962, 11.287, 17.972], [3.97, 11.29, 19.179], [5.962, 9.303, 19.186], [3.972, 9.301, 15.967], [-0.0, 0.005, 13.516], [-0.0, 2.653, 13.515], [-0.0, 5.314, 13.528], [1.992, 6.639, 12.333], [1.992, 1.328, 12.314], [1.992, 3.986, 12.332], [0.0, 5.313, 10.952], [0.0, 0.0, 10.952], [0.0, 2.656, 10.952], [1.992, 3.984, 9.655], [1.992, 6.641, 9.655], [1.992, 1.328, 9.655], [3.984, 2.656, 8.21], [3.984, 5.313, 8.21], [3.984, 0.0, 8.21], [1.992, 1.328, 7.106], [1.992, 3.984, 7.106], [1.992, 6.641, 7.106]]}}, {"contact_thickness": "7 planes", "contact_strains": [0.0394, -0.02], "area_A2": 31.75, "weight": 0.5, "values": {"electron_barrier_eV": -0.498, "hole_barrier_eV": 2.441, "work_function_of_slab_underside_eV": 5.129, "vacuum_level_change_on_adding_sheet_eV": -0.768, "rigid_work_of_separation_J_per_m2": 0.938, "spacing_between_outer_planes_A": 2.547}, "largest_force_eV_per_A": 0.016, "structure_from_learned_potential": {"cell_A": [[3.984, 0.0, 0.0], [0.0, 7.969, 0.0], [0.0, 0.0, 30.794]], "symbols": ["Bi", "I", "Bi", "O", "O", "I", "Bi", "I", "Bi", "O", "O", "I", "Ir", "Ir", "Ir", "Ir", "Ir", "Ir", "Ir", "Ir", "Ir", "Ir", "Ir", "Ir", "Ir", "Ir", "Ir", "Ir", "Ir", "Ir", "Ir", "Ir", "Ir"], "positions_A": [[3.959, -0.004, 21.926], [5.952, 1.976, 23.794], [5.95, 1.99, 19.494], [3.96, 1.989, 20.678], [5.952, -0.008, 20.671], [3.964, -0.003, 17.584], [3.96, 3.98, 21.928], [5.951, 5.966, 23.794], [5.95, 5.967, 19.496], [3.96, 5.963, 20.678], [5.952, 3.976, 20.678], [3.966, 3.982, 17.384], [0.001, 0.004, 14.867], [-0.0, 2.665, 14.847], [0.001, 5.309, 14.846], [1.992, 6.642, 13.65], [1.991, 1.326, 13.65], [1.992, 3.984, 13.64], [0.0, 5.313, 12.264], [0.0, 0.0, 12.264], [0.0, 2.656, 12.264], [1.992, 3.984, 10.919], [1.992, 6.641, 10.919], [1.992, 1.328, 10.919], [3.984, 2.656, 9.579], [3.984, 5.313, 9.579], [3.984, 0.0, 9.579], [1.992, 1.328, 8.183], [1.992, 3.984, 8.183], [1.992, 6.641, 8.183], [3.984, 0.0, 7.0], [3.984, 2.656, 7.0], [3.984, 5.313, 7.0]]}, "structure_after_dft": {"cell_A": [[3.984, 0.0, 0.0], [0.0, 7.969, 0.0], [0.0, 0.0, 30.794]], "symbols": ["Bi", "I", "Bi", "O", "O", "I", "Bi", "I", "Bi", "O", "O", "I", "Ir", "Ir", "Ir", "Ir", "Ir", "Ir", "Ir", "Ir", "Ir", "Ir", "Ir", "Ir", "Ir", "Ir", "Ir", "Ir", "Ir", "Ir", "Ir", "Ir", "Ir"], "positions_A": [[3.962, -0.006, 21.789], [5.955, 1.982, 23.637], [5.954, 1.996, 19.354], [3.962, 1.992, 20.562], [5.954, -0.006, 20.543], [3.962, -0.005, 17.54], [3.962, 3.978, 21.802], [5.955, 5.976, 23.637], [5.954, 5.962, 19.354], [3.962, 5.965, 20.561], [5.954, 3.979, 20.567], [3.964, 3.979, 17.352], [0.001, 0.0, 14.904], [0.001, 2.655, 14.897], [0.001, 5.314, 14.897], [1.992, 6.637, 13.68], [1.992, 1.331, 13.68], [1.992, 3.984, 13.668], [0.0, 5.313, 12.309], [0.0, 0.0, 12.309], [0.0, 2.656, 12.309], [1.992, 3.984, 10.971], [1.992, 6.641, 10.971], [1.992, 1.328, 10.971], [3.984, 2.656, 9.662], [3.984, 5.313, 9.662], [3.984, 0.0, 9.662], [1.992, 1.328, 8.243], [1.992, 3.984, 8.243], [1.992, 6.641, 8.243], [3.984, 0.0, 7.092], [3.984, 2.656, 7.092], [3.984, 5.313, 7.092]]}}], "notes_on_the_results": {"notes": ["in the slab's own method the sheet's conduction edge lies at −0.39 eV from the Fermi level, so with 0.1 eV of smearing electrons enter that band and hold the Fermi level there; the electron barrier uses HSE06's edge with its spin–orbit shift, which lies at −0.16 eV from that one", "a negative electron barrier means that there is none, and its size is overstated, by up to 0.16 eV, since in the slab's own method, which has no spin–orbit coupling, that band begins to fill so much later", "some of the sheet's atoms lie about a bond's length from the contact's, so mixed states may lie in its gap"]}, "run_times": ["starting structure from the learned potential PET-MAD, 2 runs (30 to 33 atoms): 30 to 32 s each on 16 vCPUs (AMD EPYC).", "r²SCAN+rVV10 relaxation in our DFT code, 2 runs (30 to 33 atoms): 119 to 150 s each on 16 vCPUs (AMD EPYC).", "r²SCAN+rVV10 single point in our DFT code, 2 runs (30 to 33 atoms): 80 to 102 s each on 16 vCPUs (AMD EPYC).", "r²SCAN+rVV10 single points on the whole and its two parts in our DFT code, 2 runs (30 to 33 atoms): 50 to 75 s each on 16 vCPUs (AMD EPYC).", "single point in r²SCAN+rVV10, in our DFT code, 2 runs (18 to 21 atoms): 49 to 61 s each on 8 vCPUs (AMD EPYC).", "HSE06 run on the free sheet of BiOI for its spin–orbit shifts, without the coupling, started from r²SCAN, in our DFT code (6 atoms): 30 s on 16 vCPUs (Intel Xeon).", "HSE06 run on the free sheet of BiOI for its spin–orbit shifts, with the coupling, started from r²SCAN, in our DFT code (6 atoms): 369 s on 16 vCPUs (Intel Xeon)."]}